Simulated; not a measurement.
{"formula": "Li2ScTiS4", "space_group": "P2/m", "property": "magnetic ground state among collinear orders", "method": {"name": "r²SCAN", "program": "dft", "known_error": "On metals with no moment on V to Ni or in an f shell in our tests, it told rightly whether a magnet has a net moment or is an antiferromagnet in 4 of 7, gave moments to 7 of 18 that have no magnetic order, and made weak magnets' moments several times too large. Its competing phases and elements may have used any of our builds. Put on one zero, their energies agreed within 0.13 meV per atom in nine of ten, but about one magnetic run in fifty ended in another state."}, "notes": ["The moments are spins alone, and a site's is that within a sphere whose radius is about 0.4 of its atom's shortest bond.", "The polarisation is averaged over about 0.1 eV.", "Without a U, r²SCAN can turn an insulating sulfide or selenide with moments into a metal, as r²SCAN did GaV₄S₈ in our tests, though most such metals had no gap in HSE06 either.", "r²SCAN can give a metal moments that are too large, or that the real one lacks, and can choose the wrong order."], "caution": "Some of these results are doubtful; see the notes after them.", "structure": {"cell": {"a": 6.258, "b": 3.607, "c": 6.426, "beta": 109}, "sites": [["Li", "1a", 0, 0, 0], ["Li", "1e", 0.5, 0.5, 0], ["Sc", "1f", 0, 0.5, 0.5], ["Ti", "1g", 0.5, 0, 0.5], ["S", "2m", 0.2536, 0, 0.7408], ["S", "2n", 0.2622, 0.5, 0.2649]], "relaxed_in": "r²SCAN", "starting_structure": "a calculated one from the Alexandria database"}, "values": {"magnetic_order": "ferromagnetic", "kind_of_order_is_decided_in_this_method": false, "net_moment_μB_per_formula_unit": 1.0, "magnetisation_T": 0.085, "site_moments_μB": {"Sc": 0.04, "Ti": 0.75}, "spin_polarisation_at_fermi_level_percent": 99, "whole_band_gap_of_the_insulating_spin_eV": 1.56, "list_of_orders": [{"order": "spins opposed in none of the Ti–Ti pairs at 3.61 Å, none at 6.26 Å and all at 6.43 Å", "energy_meV_per_magnetic_atom": -1.5}, {"order": "spins opposed in none of the Ti–Ti pairs at 3.61 Å, none at 6.26 Å and half at 6.43 Å", "energy_meV_per_magnetic_atom": -0.7}, {"order": "parallel spins", "energy_meV_per_magnetic_atom": 0}, {"order": "spins opposed in none of the Ti–Ti pairs at 3.61 Å, all at 6.26 Å and none at 6.43 Å", "energy_meV_per_magnetic_atom": 4.1}, {"order": "spins opposed in all of the Ti–Ti pairs at 3.61 Å, all at 6.26 Å and none at 6.43 Å", "energy_meV_per_magnetic_atom": 25}]}, "ground_state": {"method": "r²SCAN", "program": "dft", "energy_above_hull_meV_per_atom": 24}, "notes_on_the_results": {"notes": ["By their coarse meshes of k-points, the list's energies can be several meV off.", "The magnetic order is undecided, since the lowest states are too close to rank with confidence. One of them has opposed spins and no net moment, and the values are for another.", "This is the lowest state found from 12 collinear starts. The list's distances and energies, per Ti, are from rougher runs with fewer k-points, on the structure relaxed from parallel spins. With the full k-points, and relaxed only where that promised a gain, the best other state lies within 0.1 meV per Ti of it. The list leaves out further states, from +10.0 up.", "It is a half-metal, with its gap in the minority spin."]}}